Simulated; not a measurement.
{"formula": "La2RhIrSn4", "space_group": "Amm2", "property": "Mössbauer parameters", "of": {"nucleus": "119Sn"}, "method": {"name": "r²SCAN", "program": "dft", "known_error": "In our tests its isomer shifts missed 27 measured ones by 0.12 mm/s on average, and its splittings were typically a quarter off, and too large for tin(II)."}, "notes": ["The parameters are for atoms at rest. Velocities are for the γ ray of 23.87 keV. The splitting has the sign of eQVzz, for the excited level's tabulated quadrupole moment Q of −132 mb (Stone, IAEA, INDC(NDS)-0833, 2021). A site's number counts its element's sites in the structure's order.", "The isomer shift is against CaSnO₃ or SnO₂, from the density at the nucleus by a straight line that is fitted to the measured shifts of 27 sites. How well it ranks similar crystals hasn't been tested.", "Spin–orbit coupling is left out, which can move the gradients at and beside Ir and Sn. In our tests it moved some heavy elements' by next to nothing, and Bi's in Bi₂Se₃ by over half."], "structure": {"cell": {"a": 4.622, "b": 4.568, "c": 18.937}, "sites": [["La", "2a", 0, 0, 0], ["La", "2b", 0.5, 0, 0.226], ["Rh", "2a", 0, 0, 0.7925], ["Ir", "2b", 0.5, 0, 0.4352], ["Sn", "2a", 0, 0, 0.3637], ["Sn", "2a", 0, 0, 0.6579], ["Sn", "2b", 0.5, 0, 0.5702], ["Sn", "2b", 0.5, 0, 0.8619]], "relaxed_in": "r²SCAN", "starting_structure": "a calculated one from the Open Quantum Materials Database"}, "values": {"sites": {"Sn1": {"isomer_shift_mm_per_s": 1.59, "quadrupole_splitting_mm_per_s": 0.66, "Vzz_1e21_V_per_m2": -7.85, "asymmetry": 0.21, "Vzz_axis": "along c"}, "Sn2": {"isomer_shift_mm_per_s": 1.92, "quadrupole_splitting_mm_per_s": -1.01, "Vzz_1e21_V_per_m2": 12.0, "asymmetry": 0.29, "Vzz_axis": "along a"}, "Sn3": {"isomer_shift_mm_per_s": 1.87, "quadrupole_splitting_mm_per_s": -0.98, "Vzz_1e21_V_per_m2": 11.2, "asymmetry": 0.6, "Vzz_axis": "along a"}, "Sn4": {"isomer_shift_mm_per_s": 1.58, "quadrupole_splitting_mm_per_s": 0.67, "Vzz_1e21_V_per_m2": -7.9, "asymmetry": 0.32, "Vzz_axis": "along c"}}, "mean_isomer_shift_mm_per_s": 1.74}, "ground_state": {"method": "r²SCAN", "program": "dft", "energy_above_hull_meV_per_atom": 9, "magnetic_order": "none"}, "notes_on_the_results": {"notes": ["By Löwdin's projections, Sn2's valence shell holds 1.37 s and 2.87 p electrons, of which the p orbital along the axis of Vzz holds 0.85 electrons, and the two across it 1.01 each on average; Sn3's valence shell holds 1.37 s and 2.87 p electrons, of which the p orbital along the axis of Vzz holds 0.86 electrons, and the two across it 1.01 each on average; Sn4's valence shell holds 1.32 s and 2.74 p electrons, of which the p orbital along the axis of Vzz holds 1.00 electrons, and the two across it 0.87 each on average. These counts move charge from anions to cations, so they compare only between sites with like neighbours, and to about 0.03 electron. In our tests an imbalance of under 0.2 electron followed the gradient poorly. In a few test crystals an s electron was worth about +3.6 mm/s of shift, and a p electron −0.4."]}, "run_times": {"this_property": ["r²SCAN single point with electric field gradients, 2 runs (8 atoms): 24 s (1,050 k-points) and 37 s (1,944 k-points) on 16 vCPUs (AMD EPYC).", "r²SCAN single point (8 atoms, 540 k-points): 52 s on 4 vCPUs (AMD EPYC).", "Together these used 20 vCPU-minutes."]}}